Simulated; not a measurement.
{"formula": "BaCd2Si3O9", "space_group": "P-1", "property": "orbital make-up of the electronic states", "method": {"name": "r²SCAN, with Löwdin's projections of the states", "program": "our DFT code", "known_error": "In our tests on 61 crystals, our DFT code and VASP agreed within 0.05 eV on a centre and 1 point on a share nine times in ten, but another choice of orbitals often changes a share by 10 to 60% of itself, and typically moves a centre by 0.1 eV, or by 0.3 for an early metal's d and 0.7 for a metal's p."}, "notes": ["Our DFT code projects the states on free atoms' orbitals, made orthogonal by Löwdin's method, and our own script averages over energy, so counts and shares are approximate.", "A shell's centre is the mean energy of the middle 80% of its filled states, over all its element's atoms, and its marks are the means around their 10% and 90% points. Its count includes its share of the bonds, so a formally empty shell has one too.", "What a shell has below the lowest energy that is counted, as in the 2s bands of N, O and F, is left out, so its count can be short.", "In our tests against measurement (in arXiv:1505.05245 and arXiv:2007.11150), r²SCAN put the d states of Zn and Cd 1.6 to 3.2 eV too high.", "Energies are from the valence-band top, and states are counted down to −12 eV, or −17 for Ba 5p and Cd 4d. A shell may have gaps between its marks, so its centre is a mean and needn't be a level. Weight in a distant band can pull a mark far out, and the centre too.", "The shares of the highest filled and the lowest empty state are means over any states that are degenerate with them. Those within 0.3 eV can differ, since a flatter band nearby can outweigh that state.", "The empty d shell of Ba is projected on for the shares, and not for the counts.", "The d shell of Ba is wide enough to take in part of the neighbours' states, so its weight in the filled states can be too high.", "These states are calculated without spin–orbit coupling, which would split Ba 5p.", "The remaining notes are on the crystal's structure and ground state.", "The gap in r²SCAN is typically 20 to 30% too narrow, by our tests."], "caution": "Some of these results are doubtful; see the notes after them.", "values": {"filled_shells": {"Ba 5p": {"electrons_per_atom": 5.9, "centre_eV": -10.37, "lower_mark_eV": -10.5, "upper_mark_eV": -9.2}, "Cd 4d": {"electrons_per_atom": 9.9, "centre_eV": -5.91, "lower_mark_eV": -6.4, "upper_mark_eV": -4.1}, "Si 3p": {"electrons_per_atom": 0.9, "centre_eV": -4.37, "lower_mark_eV": -7.0, "upper_mark_eV": -1.6}, "O 2p": {"electrons_per_atom": 5.2, "centre_eV": -2.59, "lower_mark_eV": -6.2, "upper_mark_eV": -0.6}}, "shares_within_0.3_eV_of_the_valence_band_top_percent": {"O 2p": 89, "Cd 4d": 7, "Si 3p": 1, "Ba 5d": 1, "the rest": 2}, "shares_within_0.3_eV_of_the_conduction_band_bottom_percent": {"O 2p": 6, "Si 3p": 1, "Ba 5d": 1, "the rest": 92}, "shares_of_the_highest_filled_state_percent": {"O 2p": 90, "Cd 4d": 7, "the rest": 2}, "shares_of_the_lowest_empty_state_percent": {"O 2p": 3, "Si 3p": 1, "the rest": 95}}, "structure": {"cell": {"a": 6.581, "b": 6.825, "c": 9.447, "alpha": 88.63, "beta": 70.85, "gamma": 77.68}, "sites": [["Ba", "2i", 0.1709, 0.454, 0.1558], ["Cd", "2i", 0.2156, 0.9378, 0.8257], ["Cd", "2i", 0.2941, 0.204, 0.4808], ["Si", "2i", 0.2184, 0.7428, 0.4781], ["Si", "2i", 0.3015, 0.9434, 0.187], ["Si", "2i", 0.3792, 0.4033, 0.7722], ["O", "2i", 0.0091, 0.6685, 0.5823], ["O", "2i", 0.1434, 0.8729, 0.3464], ["O", "2i", 0.1551, 0.0164, 0.0819], ["O", "2i", 0.2266, 0.6, 0.8705], ["O", "2i", 0.2353, 0.2691, 0.7255], ["O", "2i", 0.3316, 0.871, 0.5601], ["O", "2i", 0.4134, 0.5509, 0.3732], ["O", "2i", 0.4186, 0.1117, 0.2231], ["O", "2i", 0.4881, 0.7294, 0.1197]], "relaxed_in": "r²SCAN", "starting_structure": "a guess, made by putting other elements into another crystal's structure, and relaxing or resizing it with learned potentials"}, "ground_state": {"method": "r²SCAN", "program": "our DFT code", "energy_above_hull_meV_per_atom": 0, "magnetic_order": "none"}, "notes_on_the_results": {"notes": ["The highest energy at which Ba 5p holds most of the states is −10.23 eV, and the next band begins 2.50 eV above that.", "The rest of the states lies in shells that aren't named, such as most elements' outer s, or in no orbital, as between the atoms. At the conduction-band bottom it is so large that the named shells are a poor description. Most metals' empty p shells aren't projected on, so their neighbours' counts and shares take in part of that weight."]}, "run_times": {"this_property": ["Our DFT code, r²SCAN single point with density of states, 2 runs (30 atoms, 48 k-points, 567-point k-mesh for the density of states): 56 s to 3.3 min each on 16 vCPUs.", "Of these, the runs added for the analysis of the shells (methods run: r²SCAN) used 15 vCPU-minutes.", "Of these, the runs added for the analysis of the band edges (methods run: r²SCAN) used 53 vCPU-minutes.", "A calculation may also rest on runs that weren't added for it."]}}